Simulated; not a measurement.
{"formula": "C4H10Cl4MoO2", "space_group": "Cc", "property": "electric field gradients and quadrupole couplings", "method": {"name": "r²SCAN+rVV10", "program": "dft", "known_error": "In our tests on 74 crystals, none a known magnet or with a U, 83 quadrupole couplings lay typically 10% from the measured ones, but small ones can be far off, and in four salts with nearly degenerate d orbitals Fe's Mössbauer splittings were mostly 1.6 to 3 times too large."}, "notes": ["The gradients are for atoms at rest. Vzz is the tensor's principal value of largest size. A coupling is the size of eQVzz/h, for the isotope's tabulated quadrupole moment Q (Stone, IAEA, INDC(NDS)-0833, 2021). A site's number counts its element's sites in the structure's order.", "The gradients are those of the magnetic state, whose order, uneven filling of the orbitals or slight distortion can give a site a gradient or an asymmetry that the structure's symmetry forbids. Where it makes a site's atoms differ, the largest is given. An NQR line leaves out the hyperfine field of that order, which would split it.", "Our tests had no ²H. Where water or a CH₃, NH₃ or NH₄ group turns, a measured coupling is an average, and can be far smaller.", "The remaining notes are on the crystal's structure and ground state.", "Without a U, the gap in r²SCAN+rVV10 of a compound with moments on an open d shell can be several times too narrow.", "r²SCAN+rVV10 can choose the wrong magnetic order, or give one to a crystal that really has none."], "caution": "The crystal's structure or ground state is in some doubt; see the notes after the results.", "values": {"sites": {"Mo": {"Vzz_1e21_V_per_m2": -12.0, "asymmetry": 0.45, "isotope": "95Mo", "quadrupole_coupling_size_MHz": 6.37, "highest_NQR_line_MHz": 1.84}, "H1": {"Vzz_1e21_V_per_m2": 2.64, "asymmetry": 0.08, "isotope": "2H", "quadrupole_coupling_size_MHz": 0.183, "highest_NQR_line_MHz": 0.14}, "H2": {"Vzz_1e21_V_per_m2": 2.63, "asymmetry": 0.09, "isotope": "2H", "quadrupole_coupling_size_MHz": 0.181, "highest_NQR_line_MHz": 0.14}, "H3": {"Vzz_1e21_V_per_m2": 2.57, "asymmetry": 0.09, "isotope": "2H", "quadrupole_coupling_size_MHz": 0.177, "highest_NQR_line_MHz": 0.137}, "H4": {"Vzz_1e21_V_per_m2": 2.69, "asymmetry": 0.1, "isotope": "2H", "quadrupole_coupling_size_MHz": 0.186, "highest_NQR_line_MHz": 0.144}, "H5": {"Vzz_1e21_V_per_m2": 2.59, "asymmetry": 0.09, "isotope": "2H", "quadrupole_coupling_size_MHz": 0.179, "highest_NQR_line_MHz": 0.138}, "H6": {"Vzz_1e21_V_per_m2": 2.64, "asymmetry": 0.1, "isotope": "2H", "quadrupole_coupling_size_MHz": 0.182, "highest_NQR_line_MHz": 0.141}, "H7": {"Vzz_1e21_V_per_m2": 2.68, "asymmetry": 0.1, "isotope": "2H", "quadrupole_coupling_size_MHz": 0.185, "highest_NQR_line_MHz": 0.144}, "H8": {"Vzz_1e21_V_per_m2": 2.75, "asymmetry": 0.1, "isotope": "2H", "quadrupole_coupling_size_MHz": 0.19, "highest_NQR_line_MHz": 0.148}, "H9": {"Vzz_1e21_V_per_m2": 2.69, "asymmetry": 0.1, "isotope": "2H", "quadrupole_coupling_size_MHz": 0.186, "highest_NQR_line_MHz": 0.144}, "H10": {"Vzz_1e21_V_per_m2": 2.76, "asymmetry": 0.1, "isotope": "2H", "quadrupole_coupling_size_MHz": 0.191, "highest_NQR_line_MHz": 0.148}, "C1": {"Vzz_1e21_V_per_m2": 5.0, "asymmetry": 0.18}, "C2": {"Vzz_1e21_V_per_m2": 5.07, "asymmetry": 0.22}, "C3": {"Vzz_1e21_V_per_m2": 5.54, "asymmetry": 0.05}, "C4": {"Vzz_1e21_V_per_m2": 5.43, "asymmetry": 0.05}, "O1": {"Vzz_1e21_V_per_m2": -17.9, "asymmetry": 0.65, "isotope": "17O", "quadrupole_coupling_size_MHz": 11.1, "highest_NQR_line_MHz": 3.11}, "O2": {"Vzz_1e21_V_per_m2": -18.2, "asymmetry": 0.65, "isotope": "17O", "quadrupole_coupling_size_MHz": 11.3, "highest_NQR_line_MHz": 3.16}, "Cl1": {"Vzz_1e21_V_per_m2": 10.6, "asymmetry": 0.32, "Vzz_axis": "towards a neighbouring Mo", "isotope": "35Cl", "quadrupole_coupling_size_MHz": 21.0, "highest_NQR_line_MHz": 10.7}, "Cl2": {"Vzz_1e21_V_per_m2": 11.4, "asymmetry": 0.27, "Vzz_axis": "towards a neighbouring Mo", "isotope": "35Cl", "quadrupole_coupling_size_MHz": 22.6, "highest_NQR_line_MHz": 11.4}, "Cl3": {"Vzz_1e21_V_per_m2": 11.0, "asymmetry": 0.58, "Vzz_axis": "towards a neighbouring Mo", "isotope": "35Cl", "quadrupole_coupling_size_MHz": 21.8, "highest_NQR_line_MHz": 11.5}, "Cl4": {"Vzz_1e21_V_per_m2": 10.8, "asymmetry": 0.59, "Vzz_axis": "towards a neighbouring Mo", "isotope": "35Cl", "quadrupole_coupling_size_MHz": 21.3, "highest_NQR_line_MHz": 11.2}}}, "structure": {"cell": {"a": 8.065, "b": 11.205, "c": 11.474, "beta": 89.53}, "sites": [["Mo", "4a", 0.0022, 0.2289, 0.002], ["H", "4a", 0.0103, 0.3126, 0.4976], ["H", "4a", 0.0831, 0.1154, 0.3995], ["H", "4a", 0.1088, 0.2078, 0.5918], ["H", "4a", 0.1075, 0.467, 0.623], ["H", "4a", 0.177, 0.2411, 0.3292], ["H", "4a", 0.2119, 0.3591, 0.713], ["H", "4a", 0.2841, 0.0174, 0.8444], ["H", "4a", 0.3246, 0.48, 0.6479], ["H", "4a", 0.3897, 0.0941, 0.2604], ["H", "4a", 0.4984, 0.0147, 0.3717], ["C", "4a", 0.1243, 0.2629, 0.5137], ["C", "4a", 0.1707, 0.1889, 0.4096], ["C", "4a", 0.2223, 0.4181, 0.6376], ["C", "4a", 0.3796, 0.0513, 0.3455], ["O", "4a", 0.257, 0.3476, 0.5346], ["O", "4a", 0.3331, 0.1392, 0.4316], ["Cl", "4a", 0.1508, 0.0725, 0.081], ["Cl", "4a", 0.238, 0.3389, 0.959], ["Cl", "4a", 0.4485, 0.1752, 0.6797], ["Cl", "4a", 0.4791, 0.3584, 0.3172]], "relaxed_in": "r²SCAN+rVV10", "starting_structure": "a measured one from the Crystallography Open Database"}, "ground_state": {"method": "r²SCAN+rVV10", "program": "dft", "energy_above_hull_meV_per_atom": 146, "magnetic_order": "ferromagnetic", "kind_of_order_is_decided_in_this_method": false}, "notes_on_the_results": {"notes": ["By Löwdin's projections, Cl2's p orbital along the axis of Vzz holds 1.67 electrons, and the two across it 1.87 each on average; Cl3's p orbital along the axis of Vzz holds 1.67 electrons, and the two across it 1.87 each on average; Cl4's p orbital along the axis of Vzz holds 1.67 electrons, and the two across it 1.87 each on average. These counts move charge from anions to cations, so they compare only between sites with like neighbours, and to about 0.03 electron. In our tests such counts followed large changes of a gradient, but not always those of about 10%.", "The remaining notes are on the crystal's structure and ground state.", "The magnetic order is undecided, since the lowest states are too close to rank with confidence."]}, "run_times": {"this_property": ["r²SCAN+rVV10 single point with electric field gradients (42 atoms, 108 k-points, spin-polarised): 46 s on 16 vCPUs (AMD EPYC).", "r²SCAN+rVV10 single point (42 atoms, 108 k-points, spin-polarised): 2.6 min on 16 vCPUs (Intel Xeon).", "Together these used 54 vCPU-minutes."]}}